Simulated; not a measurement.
{"formula": "Ba2MgHfS5", "space_group": "Cmc2_1", "property": "refractive index and optical absorption", "method": {"name": "r²SCAN+rVV10 by independent particles, moved to HSE06's gap, without excitons, local fields, phonons or spin–orbit coupling", "program": "dft", "known_error": "In our tests on 54 crystals with direct gaps over 1.2 eV, it missed the refractive index measured below the gap by 3% on average, while Abbe numbers were about a quarter too high, and absorption near the edge was often only half the measured."}, "notes": ["The onsets share the error of HSE06's gap. In our tests on 150 semiconductors to which it gave 1 to 4 eV, HSE06 missed the measured gap by 0.3 eV on average, and was up to about 1 eV too narrow in ionic ones.", "The remaining notes are on the crystal's structure and ground state.", "The gap in r²SCAN+rVV10 is typically 20 to 30% too narrow, by our tests."], "structure": {"cell": {"a": 3.996, "b": 17.667, "c": 12.826}, "sites": [["Ba", "4a", 0, 0.1072, 0], ["Ba", "4a", 0, 0.1305, 0.3771], ["Mg", "4a", 0, 0.4444, 0.2342], ["Hf", "4a", 0, 0.2119, 0.6662], ["S", "4a", 0, 0.0661, 0.6308], ["S", "4a", 0, 0.2826, 0.0362], ["S", "4a", 0, 0.3067, 0.2998], ["S", "4a", 0, 0.3502, 0.6836], ["S", "4a", 0, 0.5017, 0.4003]], "relaxed_in": "r²SCAN+rVV10", "starting_structure": "a calculated one from the Alexandria database"}, "values": {"refractive_index_at_long_wavelengths": 2.34, "electronic_permittivity": 5.49, "refractive_index_at_589_nm": 2.49, "refractive_index_at_589_nm_by_polarisation": {"along a": 2.56, "along b": 2.53, "along c": 2.38}, "birefringence_at_long_wavelengths": 0.127, "birefringence_at_589_nm": 0.181, "abbe_number": null, "onset_of_direct_absorption_at_1_per_μm_eV": 2.66, "onset_above_band_gap_eV": 0.54, "onset_of_direct_absorption_at_10_per_μm_eV": 3.69, "direct_absorption_at_589_nm_per_μm": 0, "efficiency_of_an_ideal_solar_cell_0.5_μm_thick_by_direct_absorption_percent": 8.9}, "ground_state": {"method": "r²SCAN+rVV10", "program": "dft", "energy_above_hull_meV_per_atom": 55, "magnetic_order": "none"}, "notes_on_the_results": {"notes": ["Every transition is moved up by 0.59 eV, which makes the least direct gap 2.22 eV, as in HSE06. The band gap in HSE06 is 2.12 eV, and without phonons nothing is absorbed between the two.", "The transition across r²SCAN+rVV10's least direct gap, at Γ, is forbidden or nearly so: its Kane energy 2|p|²/m is under 0.01 eV. The first transition at that point whose mean Kane energy is 1 eV or more lies 1.20 eV higher.", "Direct absorption that is under 1 per μm, but can still matter in a thick piece, begins at the least direct gap of 2.22 eV.", "Some polarisation reaches 1 per μm at 2.51 eV, and at 3.18 eV all of them do, a spread of 0.67 eV. By axis, it is first reached at 2.51 eV along a, 3.18 eV along b and 2.82 eV along c. In between, the strongest absorption falls back to 1.7 per μm, at 2.79 eV.", "Up to 9 eV, the mean ε₂, smoothed, has peaks of 6.2 at 4.1 eV and 8.0 at 7.6 eV.", "The mean index rises by 0.1407 from 656 to 486 nm, for an Abbe number of 10.6, which doesn't count, since the crystal absorbs at or near those wavelengths.", "Sunlight (AM1.5G) offers 12.1 mA/cm² above the band gap of 2.12 eV, of which a film 500 nm thick on a mirror, with no reflection at its front, absorbs 5.3 by direct transitions. With only the radiative loss of a perfect absorber with that gap, a film's efficiency would be 8.9%."]}, "run_times": {"this_property": ["HSE06 single point with band energies (18 atoms, 24 k-points, bands at 2 k-points): 61 s on 16 vCPUs (AMD EPYC).", "r²SCAN+rVV10 single point with independent-particle optics, 2 runs (18 atoms, 81 k-points): 37 s (1 k-point for the optics, 62 empty bands) and 5.5 min (113 empty bands) on 16 vCPUs (AMD EPYC).", "Together these used 1.9 vCPU-hours."]}}